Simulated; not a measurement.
{"formula": "MnNi8Al2", "space_group": "C2/m", "property": "magnetocrystalline anisotropy and orbital moments", "method": {"name": "r²SCAN with spin–orbit coupling, in the projected form, by second variation, summed by tetrahedra", "program": "dft", "known_error": "On 20 ferromagnetic metals in our tests, given their measured structures and orders, it had the measured easy direction for 16 and the anisotropy constant within a factor of two for 10, but another order can reverse its sign. r²SCAN has no unique form for spins that can tilt. On 60 random magnets with small cells, in the DFT code but with smearing, older PAW data and coarser k-meshes, the spin–orbit part in its multicollinear form, which we trust less, differed from the projected form's by a median of 21%, and had the other sign for 6. In the projected form, second variation came within 10% of self-consistent runs for 56 of the 58 of those that had both."}, "notes": ["The anisotropy field is 2K/M, the magnetic hardness is √(K/μ₀M²), and the bound on the energy product is for a coercivity as large as that field.", "The anisotropy is for 0 K, and includes the dipolar energy. We haven't tested the orbital moments against measurements.", "An element's sites are numbered as they come in the structure.", "The remaining notes are on the crystal's structure and ground state.", "r²SCAN can give a metal moments that are too large, or that the real one lacks, and can choose the wrong order."], "structure": {"cell": {"a": 12.62, "b": 3.602, "c": 5.665, "beta": 107.13}, "sites": [["Mn", "2a", 0, 0, 0], ["Ni", "4i", 0.0926, 0, 0.4593], ["Ni", "4i", 0.1792, 0, 0.9105], ["Ni", "4i", 0.361, 0, 0.8118], ["Ni", "4i", 0.4582, 0, 0.2794], ["Al", "4i", 0.2758, 0, 0.3455]], "relaxed_in": "r²SCAN", "starting_structure": "a calculated one from the Alexandria database"}, "values": {"anisotropy_constant_MJ_per_m3": 0.46, "anisotropy_energy_meV_per_magnetic_atom": 0.12, "easy_axis": "[−0.19 0 1]", "hard_axis": "b", "direction_is_clear_of_the_k_point_error": true, "anisotropy_field_T": 1.8, "magnetic_hardness_parameter": 1.16, "bound_on_the_energy_product_kJ_per_m3": 86, "spin_magnetisation_T": 0.66, "orbital_moments_μB": {"spins along [−0.19 0 1]": {"Mn": 0.015, "Ni1": 0.028, "Ni2": 0.032, "Ni3": 0.019, "Ni4": 0.039}, "spins along [0.70 0 1]": {"Mn": 0.018, "Ni1": 0.033, "Ni2": 0.022, "Ni3": 0.036, "Ni4": 0.038}}}, "ground_state": {"method": "r²SCAN", "program": "dft", "energy_above_hull_meV_per_atom": 78, "magnetic_order": "ferromagnetic"}, "notes_on_the_results": {"notes": ["Spin–orbit coupling is added to the collinear state by second variation. In r²SCAN the spin moments within atomic spheres are Mn 3.55, Ni1 0.45, Ni2 0.43, Ni3 0.44, Ni4 0.57 μB. The magnetic atoms are taken to be those of Mn and Ni4.", "The easiest direction is [−0.19 0 1]. Spins along [0.70 0 1] cost 0.119 meV per magnetic atom more, and along b, the hardest, 0.137. The barrier between the first two is K = 0.46 MJ/m³, to within about 0.02 from the k-points and how they are summed.", "In meV per magnetic atom, the energy along [0.70 0 1] less that along [−0.19 0 1] is made of +0.106 from spin–orbit coupling in second variation with smearing, +0.004 from removing the smearing and +0.009 from the dipolar fields between the atoms (without a sample's shape). Half the change in each element's spin–orbit energy is Mn −0.025, Ni +0.131, Al +0.000. That splits what two elements cause together equally between them, and would add up to the first part if second order were exact.", "Orbital moments are means over a site's atoms, projected on orthogonalised (Löwdin) atomic orbitals, in second variation, and positive where parallel to the atom's spin.", "The dipolar part is summed over the spin density of the run without spin–orbit coupling. It leaves out each atom's field on itself, taking an atom to be all the points that lie nearest to it.", "In its projected form, r²SCAN sees the spin density only along the direction that is being tested, so a tilt of the spins away from that direction has no exchange field.", "The finest k-mesh has 3,240 points. The directions' energies are summed on it by tetrahedra, which have no smearing but converge more slowly with the k-mesh. The density, the spin and orbital moments and the elements' shares have a Gaussian smearing of 0.1 eV. The PAW data and the cutoff, of 528 eV, are the defaults of the DFT code."]}, "run_times": {"this_property": ["r²SCAN single point (11 atoms, 405 k-points, spin-polarised): 51 s on 8 vCPUs (Intel Xeon).", "NumPy and SciPy, dipolar sum over the spin density: 8 s on 8 vCPUs (Intel Xeon).", "r²SCAN single point with force-theorem magnetic anisotropy, continued from the converged state (11 atoms, 405 k-points, 3,240-point k-mesh for the non-self-consistent bands, spin-polarised): 12 min on 8 vCPUs (Intel Xeon).", "Together these used 1.7 vCPU-hours."]}}